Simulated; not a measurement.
{"series": "Competing phases: rutile TiO₂ with 1 M for Ti and 1 N for O in 16 formula units, in the lowest arrangement found, stress-free", "what_changes": "M", "about": "These values are gathered from the members' own records, and the series may have further members that aren't given here. A pair of members is compared in the methods that have both. The methods disagree on it if two put it in opposite orders, each by more than any stated margin, and it's otherwise too close to tell if one is within that margin. Signs are counted likewise. A percentage is null where the mean size is within the margin. Agreement between methods doesn't show that they're right.", "quantities": [{"quantity": "the anatase phase's energy over the rutile one's, in meV per formula unit", "methods_and_checks": ["DFT in VASP at 0 K, in small ordered cells, from structures that the learned potential PET-MAD proposed. Each functional has its own relaxations, but for HSE06, which is on the r²SCAN+rVV10 structures. Of the checks against measurements that bear on such cells, r²SCAN+rVV10 passed none and missed 1, as the members' records say. A doped cell is one arrangement in one shape of cell, either of which can decide the sign of a change. Every method here puts undoped anatase, brookite and α-PbO₂-type TiO₂ below rutile, though all three are measured to lie above it."], "members": [{"member": "P", "note": "The rutile cell is partly rebuilt, since its framework has 1 bond that the ideal phase lacks. ", "r²SCAN+rVV10": -11.4, "PBEsol": -64.1, "LDA": -46.5, "HSE06": -89.8}, {"member": "Sb", "r²SCAN+rVV10": 12.8, "PBEsol": -47.4, "LDA": -18.3, "HSE06": -77.8}, {"member": "Ta", "r²SCAN+rVV10": -7.2, "PBEsol": -65.1, "LDA": -37.8, "HSE06": -98.5}, {"member": "V", "r²SCAN+rVV10": 0.2, "PBEsol": -56.1, "LDA": -29.3, "HSE06": -86.3}], "agreement": {"margin": 1.5, "all methods": {"on_each_member's_sign": {"agree": 2, "disagree": 1, "too_close_to_tell": 1}, "on_each_pair's_order": {"agree": 5, "disagree": 1}}, "PBEsol against r²SCAN+rVV10": {"on_each_member's_sign": {"agree": 2, "disagree": 1, "too_close_to_tell": 1}, "on_each_pair's_order": {"agree": 5, "disagree": 0, "too_close_to_tell": 1}, "mean_difference": -56.8, "mean_absolute_difference_as_percent_of_the_mean_size": 718.7, "mean_absolute_difference_in_changes_between_members_as_percent_of_their_mean_size": 30.1}, "LDA against r²SCAN+rVV10": {"on_each_member's_sign": {"agree": 2, "disagree": 1, "too_close_to_tell": 1}, "on_each_pair's_order": {"agree": 6, "disagree": 0}, "mean_difference": -31.6, "mean_absolute_difference_as_percent_of_the_mean_size": 399.7, "mean_absolute_difference_in_changes_between_members_as_percent_of_their_mean_size": 21.6}, "HSE06 against r²SCAN+rVV10": {"on_each_member's_sign": {"agree": 2, "disagree": 1, "too_close_to_tell": 1}, "on_each_pair's_order": {"agree": 5, "disagree": 1}, "mean_difference": -86.7, "mean_absolute_difference_as_percent_of_the_mean_size": 1097.5, "mean_absolute_difference_in_changes_between_members_as_percent_of_their_mean_size": 53.5}}}, {"quantity": "the α-PbO₂-type phase's energy over the rutile one's, in meV per formula unit", "methods_and_checks": ["DFT in VASP at 0 K, in small ordered cells, from structures that the learned potential PET-MAD proposed. Each functional has its own relaxations, but for HSE06, which is on the r²SCAN+rVV10 structures. Of the checks against measurements that bear on such cells, r²SCAN+rVV10 passed none and missed 1, as the members' records say. A doped cell is one arrangement in one shape of cell, either of which can decide the sign of a change. Every method here puts undoped anatase, brookite and α-PbO₂-type TiO₂ below rutile, though all three are measured to lie above it."], "members": [{"member": "P", "note": "The rutile cell is partly rebuilt, since its framework has 1 bond that the ideal phase lacks. ", "r²SCAN+rVV10": 2.2, "PBEsol": 9.6, "LDA": -10.3, "HSE06": 32.9}, {"member": "Sb", "r²SCAN+rVV10": -26.1, "PBEsol": -23.3, "LDA": -29.9, "HSE06": -8.9}, {"member": "Ta", "r²SCAN+rVV10": -26.1, "PBEsol": -22.0, "LDA": -29.1, "HSE06": -8.3}, {"member": "V", "r²SCAN+rVV10": -22.8, "PBEsol": -17.0, "LDA": -25.3, "HSE06": -1.0}], "agreement": {"margin": 1.5, "all methods": {"on_each_member's_sign": {"agree": 2, "disagree": 1, "too_close_to_tell": 1}, "on_each_pair's_order": {"agree": 5, "disagree": 0, "too_close_to_tell": 1}}, "PBEsol against r²SCAN+rVV10": {"on_each_member's_sign": {"agree": 4, "disagree": 0}, "on_each_pair's_order": {"agree": 5, "disagree": 0, "too_close_to_tell": 1}, "mean_difference": 5.03, "mean_absolute_difference_as_percent_of_the_mean_size": 26.0, "mean_absolute_difference_in_changes_between_members_as_percent_of_their_mean_size": 17.6}, "LDA against r²SCAN+rVV10": {"on_each_member's_sign": {"agree": 3, "disagree": 1}, "on_each_pair's_order": {"agree": 5, "disagree": 0, "too_close_to_tell": 1}, "mean_difference": -5.45, "mean_absolute_difference_as_percent_of_the_mean_size": 28.2, "mean_absolute_difference_in_changes_between_members_as_percent_of_their_mean_size": 34.9}, "HSE06 against r²SCAN+rVV10": {"on_each_member's_sign": {"agree": 3, "disagree": 0, "too_close_to_tell": 1}, "on_each_pair's_order": {"agree": 5, "disagree": 0, "too_close_to_tell": 1}, "mean_difference": 21.9, "mean_absolute_difference_as_percent_of_the_mean_size": 113.3, "mean_absolute_difference_in_changes_between_members_as_percent_of_their_mean_size": 50.5}}}]}